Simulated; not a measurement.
{"film": "amorphous In–Ga–Zn oxide (In:Ga:Zn = 1:3:2)", "defect": "one H in an oxygen vacancy", "method": "Plane-wave PAW DFT in VASP 6.6.1, with the potentials In_d, Ga_d_GW, Zn, O and H, at 450 eV, in a periodic amorphous cell of about 72 metal atoms, made self-consistent at the one k-point (¼, ¼, ¼). Each run begins with a rough one in PBEsol, which in a charged cell gives a BRMIX warning, as it starts from neutral atoms. Every run is a single point at a structure that r²SCAN relaxed in our DFT code, in a cell that a learned potential had quenched. A defect's structure is a minimum from a search about one site. It needn't be the lowest there, nor its charge the stable one. The cell has one defect for about 100 O, and a uniform background cancels any charge. Its O are matched to the perfect film's by the least movement, which also names any vacant site, and a distance from the defect is from the nearest of that site and its H. r²SCAN and LAK are meta-GGAs, and HSE06 is a screened hybrid. A quadrupole coupling, as NMR sees it, is C_Q = eQV_zz/h, where V_zz is the largest principal value in size of the electric field gradient at the nucleus, with the atoms at rest and no spin. η is that tensor's asymmetry, from 0 to 1, and near 1 the sign of C_Q means little. Q is 2.85783 for ²H, −25.58 for ¹⁷O, 772 for ¹¹⁵In, 107 for ⁷¹Ga and 122 for ⁶⁷Zn, in mb (Pyykkö, Mol. Phys. 116, 1328, 2018), the last good to 8%. The cores are frozen, so their polarisation is left out. The atoms described are any H, any hydroxyl's O, the nearest metal to any H on metal and, where electrons are trapped, the nearby metal or pair of metals whose spheres gain most s electrons in r²SCAN. Beside an H, those must also match the metals that hold the electrons in our DFT code. If that leaves no O or no metal, the most changed one is added, which is that within 4 Å whose 1s level the defect moves most, up or down. In, Ga and Zn count as bonded to O within 2.65, 2.35 and 2.5 Å, and to H within 2.45, 2.2 and 2.25, and H to O within 1.3.", "film's_making": "The film is modelled by 8 cubic, periodic and stoichiometric cells of 168 atoms, with no surface and no hydrogen of their own. A learned potential cooled each from a melt, at 10 K/ps from 1,900 to 700 K, at no pressure. r²SCAN relaxed the cells to zero pressure, though a cube keeps a shear stress of about 1 GPa, and aged them: it put a vacancy (neutral, and +2) or a proton at each O, or a hydride beside each metal atom, relaxed, undid that and relaxed again, and kept any form that was over 0.04 eV lower with no O–O or metal–metal bond. A wider search can still find lower ones. A sputtered or ALD film isn't made so, and its structure may differ.", "known_errors": "Against PySCF's r²SCAN with all electrons in 11 small molecules, the gradients at In, Ga and Zn were on average 10 to 12% too small with the usual potentials, and 2 to 4% with semicore ones, which free the next s and p shells. With either they were about 4% too small at O, and 3% too large at H. In four cells of amorphous InGaZnO₄, semicore potentials raised In's by 10%, Ga's by 9% and Zn's by 4%. No value here is corrected for that. In five defects' cells with the usual potentials, a cutoff of 600 eV or four k-points moved an element's in r²SCAN by under 1% on average. No larger cell was tried, and no second code has repeated a film.", "lab_check": "Against seven measured couplings of Zn, Ga and O in crystalline oxides and hydroxides, r²SCAN's median miss was 20%, which misses our bar of 15%, LAK's 20% and HSE06's 18%. r²SCAN's were 20 to 26% too small at three Ga, 43% at the one Zn, and up to 17% too large at three O. With semicore potentials, which we tried afterwards, its median miss was 18%. We found none at In or H, or in a film.", "series": "Quadrupole couplings: single H atoms in oxygen vacancies in amorphous In–Ga–Zn oxide (In:Ga:Zn = 1:3:2)", "cell": {"name": "cell 6, site 142", "atoms_with_no_defect": "In12 Ga36 Zn24 O96", "side_Å": 12.77, "film's_density_g/cm³": 5.48}, "charge": "+1", "hydrogen_is": "H on metal", "metals_about_the_vacant_site_in_the_perfect_film": "Ga2Zn", "atoms_within_4_Å_of_the_defect_or_described_below,_by_their_numbers_in_this_cell,_xyz_in_Å": "the vacant site: -0.06 -0.13 -0.42; H 167: 0.00 0.00 0.00; Ga 30: 1.25 -0.61 0.71; Zn 49: -1.93 -0.73 -0.26; O 105: -1.09 -1.04 -2.03; O 153: -1.27 1.04 2.29; Ga 32: -0.39 0.11 -3.22; O 152: 2.94 -0.24 0.02; O 104: 1.30 -0.60 2.60; O 87: 1.40 -2.55 0.74; O 121: -1.63 -2.48 0.78; O 144: 1.60 2.09 1.71; Ga 26: -0.17 2.53 1.87; O 137: -0.36 1.94 -2.93; O 111: 1.44 -0.12 -3.32; Zn 64: -0.60 2.96 -1.40; O 141: -3.42 0.12 0.60; Zn 54: 0.10 -3.65 -0.35; O 124: -0.44 3.59 0.37; O 123: 2.28 2.29 -1.96; Zn 56: -0.45 -0.29 3.66; Ga 19: 3.45 1.27 -0.96; Ga 13: -2.12 -2.36 -2.86; O 112: 1.73 -3.37 -1.80; Ga 12: -3.12 1.17 2.15", "about_this_form": ["The film doesn't go back once this defect is undone, so its changes include a lasting rearrangement."], "nuclei": [{"nucleus": "²H of atom 167", "is": "an H on metal", "neighbours_(and_how_many_O_each_metal_has)": "Ga at 1.57 Å (3 O), Zn at 2.08 Å (4 O); nearest O at 2.53 and 2.82 Å", "C_Q_MHz": {"r²SCAN": 0.079, "LAK": 0.083, "HSE06": 0.081}, "η": {"r²SCAN": 0.14, "LAK": 0.14, "HSE06": 0.15}}, {"nucleus": "¹⁷O of atom 153", "is": "the most changed O within 4 Å", "neighbours_(and_how_many_O_each_metal_has)": "Ga at 1.86 Å (4 O), Ga at 1.90 Å (4 O), Zn at 2.08 Å (5 O)", "from_the_defect_Å": 2.82, "in_the_perfect_film": "Ga at 1.91 Å (4 O), Ga at 1.94 Å (4 O), Zn at 2.10 Å (4 O), Zn at 2.12 Å (4 O)", "moved_from_there_Å": 0.3, "in_the_perfect_film_in_r²SCAN": {"C_Q_MHz": 3.01, "η": 0.98}, "C_Q_MHz": {"r²SCAN": 5.99, "LAK": 5.67, "HSE06": 6.12}, "η": {"r²SCAN": 0.38, "LAK": 0.39, "HSE06": 0.39}}, {"nucleus": "⁷¹Ga of atom 30", "is": "the nearest metal to an H on metal", "neighbours": "O at 1.86, 1.89 and 1.94 Å; H at 1.57 Å; nearest metal Ga at 2.78 Å", "from_the_defect_Å": 1.57, "in_the_perfect_film": "O at 1.83, 1.84, 1.86 and 1.90 Å; nearest metal Ga at 2.82 Å", "moved_from_there_Å": 0.22, "in_the_perfect_film_in_r²SCAN": {"C_Q_MHz": 12.9, "η": 0.55}, "C_Q_MHz": {"r²SCAN": -22.6, "LAK": -22.5, "HSE06": -23.0}, "η": {"r²SCAN": 0.9, "LAK": 0.91, "HSE06": 0.9}}], "other_atoms_within_4_Å": {"columns": "the atom (and its neighbours), its distance from the defect in Å, C_Q in MHz in the perfect film in r²SCAN, the same here in r²SCAN, LAK and HSE06, and η here in r²SCAN", "rows": ["Zn 49 (4 O and 1 H, was 4 O) 1.97 31.3 -26.2 -26.6 -27.4 0.91", "O 105 (Ga2Zn) 2.12 3.91 5.15 4.77 5.35 0.26", "Ga 32 (4 O) 2.84 7.5 22.7 22.6 23.5 0.33", "O 152 (InGa2) 2.95 5.44 5.34 4.99 5.58 0.25", "O 104 (Ga2Zn2) 2.97 -2.78 -2.19 -2.17 -2.28 0.80", "O 87 (Ga2Zn2) 3.00 3.21 2.76 2.65 2.86 0.05", "O 121 (Ga2Zn2, was Ga2Zn) 3.07 4.47 -3.14 -2.99 -3.25 0.48", "O 144 (GaZn2) 3.14 4.15 3.60 3.37 3.72 0.95", "Ga 26 (4 O) 3.15 17.2 13.6 13.6 14.2 0.87", "O 137 (InGa2Zn, was InGaZn) 3.27 2.73 2.39 2.25 2.51 0.95", "O 111 (Ga2Zn) 3.27 4.75 5.87 5.52 6.03 0.18", "Zn 64 (4 O, was 5 O) 3.29 -25.6 -40.8 -41.0 -42.9 0.50", "O 141 (GaZn3) 3.48 3.66 4.34 4.12 4.46 0.41", "Zn 54 (5 O, was 4 O) 3.53 22.6 -17.2 -17.7 -17.7 0.36", "O 124 (Ga2Zn) 3.63 5.68 5.71 5.42 5.88 0.52", "O 123 (InGa2) 3.69 4.89 5.19 4.91 5.36 0.77", "Zn 56 (5 O, was 4 O) 3.70 -26.2 -19.4 -19.8 -20.1 0.47", "Ga 19 (4 O) 3.80 -11.4 -11.8 -11.7 -12.1 0.29", "Ga 13 (5 O, was 4 O) 3.90 -20.2 -13.3 -13.3 -13.8 0.54", "O 112 (GaZn3) 3.95 2.61 -1.83 -1.78 -1.91 0.71", "Ga 12 (4 O) 3.96 21.6 16.3 16.3 16.9 0.36"]}, "run_times": ["r²SCAN ground state, with core levels and field gradients, in VASP, 2 runs (168 atoms): 918 to 1,169 s each on 16 vCPUs (AMD EPYC).", "LAK ground state, with core levels and field gradients, in VASP (168 atoms): 877 s on 16 vCPUs (Intel Xeon).", "HSE06 ground state, with core levels and field gradients, in VASP (168 atoms): 2,715 s on 16 vCPUs (Intel Xeon)."]}